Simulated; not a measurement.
{"formula": "CaCu3O4", "space_group": "Cmmm", "property": "magnetic ordering temperature, exchange couplings and magnons", "method": {"name": "r²SCAN linear response, with a classical Monte Carlo", "program": "The DFT code and UppASD 6.0.2"}, "notes": ["These values belong to the calculated collinear order, which may well not be the real one, and another order would have others.", "The spins are turned slightly, with all the electrons free to relax, and the energy is mapped on E = −Σ J e·e over pairs of unit vectors, so a positive J favours parallel spins.", "The response leaves out the U with which the crystal was relaxed.", "The model leaves out anisotropy, which can hold a collinear order against a small gain.", "The Curie–Weiss temperature is much rougher than an ordering temperature, and can have the wrong sign where couplings compete.", "A coupling's neighbours are the number of such pairs that an atom of its first site has, on average.", "An element's sites are numbered as they come in the structure.", "The remaining notes are on the crystal's structure and ground state.", "A non-collinear magnetic order, of which none was calculated, may be lower.", "In our tests on ten oxides and oxychlorides of divalent Cu, the gap in r²SCAN with a U missed measured ones by 0.4 eV on average, and was from 1.0 too narrow to 0.4 too wide.", "r²SCAN+U can choose the wrong magnetic order, or give one to a crystal that really has none."], "caution": "Some of these results are doubtful; see the notes after them.", "structure": {"cell": {"a": 5.436, "b": 10.862, "c": 3.262}, "sites": [["Ca", "2a", 0, 0, 0], ["Cu", "2c", 0.5, 0, 0.5], ["Cu", "4j", 0, 0.2509, 0.5], ["O", "8q", 0.2467, 0.1236, 0.5]], "relaxed_in": "r²SCAN+U (U = 3 eV on Cu)", "starting_structure": "a calculated one from the Alexandria database"}, "values": {"neel_temperature_K": null, "mean_field_temperature_K": null, "curie_weiss_temperature_K": -217, "model_keeps_the_order": false, "magnon_bandwidth_meV": null, "mean_spins_with_what_they_induce_μB": {"Cu1": 0.59, "Cu2": 0.8}, "chief_couplings": [{"pair": "Cu1–Cu2", "distance_Å": 2.71, "neighbours": 2, "spins": "opposed", "J_meV": 4.4}, {"pair": "Cu1–Cu2", "distance_Å": 3.85, "neighbours": 4, "spins": "opposed", "J_meV": -31.6}, {"pair": "Cu2–Cu2", "distance_Å": 2.72, "neighbours": 2, "spins": "parallel", "J_meV": 5.4}, {"pair": "Cu2–Cu2", "distance_Å": 3.26, "neighbours": 2, "spins": "opposed", "J_meV": -0.6}, {"pair": "Cu2–Cu2", "distance_Å": 5.41, "neighbours": 1, "spins": "parallel", "J_meV": -5.3}, {"pair": "Cu2–Cu2", "distance_Å": 5.44, "neighbours": 2, "spins": "parallel", "J_meV": -3.3}, {"pair": "Cu2–Cu2", "distance_Å": 5.45, "neighbours": 1, "spins": "parallel", "J_meV": 24.3}, {"pair": "Cu1–Cu1", "distance_Å": 3.26, "neighbours": 2, "spins": "opposed", "J_meV": -0.8}, {"pair": "Cu1–Cu1", "distance_Å": 5.44, "neighbours": 2, "spins": "parallel", "J_meV": 9.1}]}, "ground_state": {"method": "r²SCAN+U", "program": "dft", "energy_above_hull_meV_per_atom": 60, "magnetic_order": "antiferromagnetic"}, "notes_on_the_results": {"notes": ["In this calculation it is an insulator.", "All of one atom's couplings add up to: Cu1 +143, Cu2 +80.5 meV. In such a sum each counts as positive where it favours this order. The model fades them out between 7 and 14 Å, and each sum is of the faded ones, though the chief couplings are given whole. In the model, parallel spins lie 84 meV per spin above this order, with the structure held.", "Cooled in UppASD, the model ends in a spiral or canted state, 3.4 meV per spin below this order. That gain is 6.4% of the cooled state's energy. In that state the Cu2–Cu2 pairs at 2.72 Å that are parallel in this order have a mean cosine of +0.11, and the Cu2–Cu2 pairs at 5.41 Å that are parallel in this order have a mean cosine of −0.99.", "In a classical Monte Carlo (UppASD) the cooled state orders at 162 K, against 440 K in mean field. Since that state isn't the collinear order that was calculated, neither of its temperatures is given as a value. In one direction its order has next to no stiffness, since its layers or chains are hardly coupled or since couplings cancel, and a lone layer or chain of such spins never quite orders. So the Monte Carlo's figure is only an estimate: the temperature at which the order spreads across the finite sample that was simulated, or across one of its layers. Whether and where the real crystal orders would depend on its anisotropy and on quantum fluctuations, which are left out.", "The response is on a k-mesh of 180 points, with a smearing of 0.05 eV.", "With the same couplings, quantum spins that all had one S would have mean-field and Curie–Weiss temperatures (S + 1)/S times as large as these classical ones. But the model's moments differ in size, and if the real spins do too, no such factor holds.", "On Cu, r²SCAN's magnons are probably too high, as Sr₂CuO₂Cl₂'s are by nearly half.", "The remaining notes are on the crystal's structure and ground state.", "The crystal lies 60 meV per atom above another structure of this formula, one from the Materials Project in space group Pm-3n."]}, "run_times": {"this_property": ["r²SCAN single point (16 atoms, 96 k-points, spin-polarised, light settings): 28 s on 4 vCPUs (AMD EPYC).", "r²SCAN single point with exchange couplings (16 atoms, 180 k-points, spin-polarised): 13 min on 16 vCPUs (Intel Xeon).", "UppASD, classical Heisenberg Monte Carlo temperature scan with the model's ground state (6 spins and 1,110 couplings per cell, supercells of some thousands of spins): 6.1 min on 2 vCPUs (AMD EPYC).", "Together these used 3.7 vCPU-hours."]}}